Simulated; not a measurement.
{"formula": "LiAc4Ti3O12", "space_group": "P-1", "property": "magnetic ordering temperature, exchange couplings and magnons", "method": {"name": "r²SCAN+U (U = 1.4 eV on Ti) fit to collinear orders' energies, with a classical Monte Carlo", "program": "The DFT code and UppASD 6.0.2", "known_error": "On oxides and fluorides with a U it was mostly too low, and came within a quarter of the measured ordering temperature for 7 of 9 in our first test but only 1 of 11 in a second, where it gave 0.1 to 2 times the measured one, and it was far too high for a ferromagnetic iodide."}, "notes": ["These values belong to the calculated collinear order, which may well not be the real one, and another order would have others.", "The couplings are from the energies of collinear orders, with the relaxed crystal held. 14 runs were made, in cells of up to 40 atoms. The k-meshes have 36 to 45 points.", "The model leaves out anisotropy, which can hold a collinear order against a small gain.", "The Curie–Weiss temperature is much rougher than an ordering temperature, and can have the wrong sign where couplings compete.", "A coupling's neighbours are the number of such pairs that an atom of its first site has, on average.", "With the same couplings, quantum spins S would have mean-field and Curie–Weiss temperatures (S + 1)/S times as large as these classical ones.", "With a U the couplings and magnons may still be too strong. Classical spins order too low, which can hide that in the temperature.", "An element's sites are numbered as they come in the structure.", "The values leave out spin–orbit coupling.", "The remaining notes are on the crystal's structure and ground state.", "r²SCAN+U can choose the wrong magnetic order, or give one to a crystal that really has none.", "A U can give moments to a compound with one d electron that really has none, as it does the metal SrVO₃, and VO₂, whose ions really pair."], "caution": "Some of these results are doubtful; see the notes after them.", "structure": {"cell": {"a": 5.63, "b": 5.691, "c": 7.965, "alpha": 89.87, "beta": 90.7, "gamma": 89.82}, "sites": [["Li", "1a", 0, 0, 0], ["Ac", "2i", 0.0098, 0.4988, 0.2391], ["Ac", "2i", 0.4876, 0.9963, 0.7616], ["Ti", "1b", 0, 0, 0.5], ["Ti", "1e", 0.5, 0.5, 0], ["Ti", "1h", 0.5, 0.5, 0.5], ["O", "2i", 0.0068, 0.0601, 0.7369], ["O", "2i", 0.2287, 0.7328, 0.5339], ["O", "2i", 0.2552, 0.7353, 0.9736], ["O", "2i", 0.2683, 0.2241, 0.4674], ["O", "2i", 0.2636, 0.2581, 0.027], ["O", "2i", 0.4983, 0.4463, 0.75]], "relaxed_in": "r²SCAN+U (U = 1.4 eV on Ti)", "starting_structure": "a guess, made by putting other elements into another crystal's structure, and relaxing or resizing it with learned potentials"}, "values": {"neel_temperature_K": null, "mean_field_temperature_K": null, "curie_weiss_temperature_K": -47, "model_keeps_the_order": false, "magnon_bandwidth_meV": null, "mean_spins_with_what_they_induce_μB": {"Ti3": 1.0}, "chief_couplings": [{"pair": "Ti3–Ti3", "distance_Å": 5.63, "neighbours": 2, "spins": "opposed", "J_meV": -3.49}, {"pair": "Ti3–Ti3", "distance_Å": 5.69, "neighbours": 2, "spins": "opposed", "J_meV": -3.22}, {"pair": "Ti3–Ti3", "distance_Å": 7.97, "neighbours": 2, "spins": "opposed", "J_meV": 0.05}, {"pair": "Ti3–Ti3", "distance_Å": 7.99, "neighbours": 2, "spins": "parallel", "J_meV": 0.64}]}, "ground_state": {"method": "r²SCAN+U", "program": "dft", "energy_above_hull_meV_per_atom": 0, "magnetic_order": "antiferromagnetic"}, "notes_on_the_results": {"notes": ["They are fitted to E = −Σ J e·e over pairs of unit vectors, so a positive J favours parallel spins. There are 4 couplings, out to 8.0 Å, which take in those of longer bonds. The fit misses the energies by 0.01 meV per spin, where those energies span 14 meV per spin.", "All of one atom's couplings add up to: Ti3 +14.6 meV. In such a sum each counts as positive where it favours this order. In the model, parallel spins lie 13 meV per spin above this order, with the structure held.", "Cooled in UppASD, the model ends in another collinear order, 0.10 meV per spin below this order. That gain is 1.4% of the cooled state's energy. In that state the Ti3–Ti3 pairs at 7.97 Å that are opposed in this order have a mean cosine of +1.00.", "In a classical Monte Carlo (UppASD) the cooled state orders at 30 K, against 57 K in mean field. Since that state isn't the collinear order that was calculated, neither of its temperatures is given as a value. In one direction its order has next to no stiffness, since its layers or chains are hardly coupled or since couplings cancel, and a lone layer or chain of such spins never quite orders. So the Monte Carlo's figure is only an estimate: the temperature at which the order spreads across the finite sample that was simulated, or across one of its layers. Whether and where the real crystal orders would depend on its anisotropy and on quantum fluctuations, which are left out."]}, "run_times": {"this_property": ["r²SCAN+U single point, 14 runs (40 atoms, spin-polarised): from 85 s to 3.0 min (both of those: 36 k-points) on 16 vCPUs (Intel Xeon), summing to 31 min.", "UppASD, classical Heisenberg Monte Carlo temperature scan with the model's ground state (2 spins and 8 couplings per cell, supercells of some thousands of spins): 31 s on 16 vCPUs (AMD EPYC).", "Together these used 8.4 vCPU-hours."]}}